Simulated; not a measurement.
{"formula": "Sr4Hf3ZrO12", "space_group": "P-1", "property": "spin–orbit splittings at the band edges", "method": {"name": "r²SCAN with spin–orbit coupling", "program": "dft", "known_error": "In our tests on 11 semiconductors with no atom heavier than tellurium, r²SCAN's split-off energies were typically 5% under the measured ones (in Carrier and Wei, arXiv:cond-mat/0403409), while its gaps are usually too narrow, and its spin splittings have had only one test against measurement (Sakano et al., arXiv:1205.3005)."}, "notes": ["The bands, and so the gap, were made self-consistent with spin–orbit coupling, with no atom moved.", "The crystal has an inversion, which with time reversal keeps every level twofold, so no band's spins are split.", "The remaining notes are on the crystal's structure and ground state.", "The gap in r²SCAN is typically 20 to 30% too narrow, by our tests."], "structure": {"cell": {"a": 5.775, "b": 5.808, "c": 8.176, "alpha": 89.99, "beta": 89.99, "gamma": 90}, "sites": [["Sr", "2i", 0.0059, 0.4725, 0.2493], ["Sr", "2i", 0.4941, 0.9727, 0.2493], ["Hf", "1a", 0, 0, 0], ["Hf", "1b", 0, 0, 0.5], ["Hf", "1e", 0.5, 0.5, 0], ["Zr", "1h", 0.5, 0.5, 0.5], ["O", "2i", 0.0701, 0.9843, 0.7501], ["O", "2i", 0.2139, 0.716, 0.4629], ["O", "2i", 0.2184, 0.7185, 0.0368], ["O", "2i", 0.2816, 0.2184, 0.0371], ["O", "2i", 0.284, 0.2142, 0.4627], ["O", "2i", 0.4291, 0.4836, 0.7511]], "relaxed_in": "r²SCAN", "starting_structure": "a guess, made by putting other elements into another crystal's structure, and relaxing or resizing it with learned potentials"}, "values": {"r²SCAN_gap_without_the_coupling_eV": 4.61, "r²SCAN_gap_with_the_coupling_eV": 4.54, "valence_top_at": "Γ", "conduction_bottom_at": "Γ", "valence_spin_splitting_meV": 0, "valence_spin_splitting_coefficient_α_eV_Å": 0, "conduction_split_off_energy_eV": 0.17, "conduction_spin_splitting_meV": 0, "conduction_spin_splitting_coefficient_α_eV_Å": 0}, "ground_state": {"method": "r²SCAN", "program": "dft", "energy_above_hull_meV_per_atom": 0, "magnetic_order": "none"}, "notes_on_the_results": {"notes": ["Without the coupling, the conduction edge at Γ has three levels within 113 meV. With it, the second pair of levels there lies 60 meV higher than the first, and the third 220 meV higher. That fits one threefold level which the crystal field has split, with a split-off energy of 174 meV, though the levels' orbitals weren't examined.", "Without the coupling, the valence edge isn't a threefold level that lies clear of the other bands, so it gets no split-off energy."]}, "run_times": {"this_property": ["r²SCAN+SOC single point with band energies (20 atoms, 36 k-points, with a search for the band edges over many further k-points): 25 s on 16 vCPUs (AMD EPYC)."]}}